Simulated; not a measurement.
{"step": "TaF* → Ta* + F*", "face": "ε-TaN(10-11)", "about": "Part of a network of reactions for the thermal atomic layer deposition of TaN on itself. The slab was cut from the crystal at rev-vdW-DF2's lattice (a = 5.210, c = 2.913 Å), and is 9.2 Å thick, with its lowest 58% of atoms held and N outermost. In rev-vdW-DF2 it had the lowest surface energy of 12 endings with the film's own formula, of 4 low-index faces that aren't polar, each in its smallest cell. In rev-vdW-DF2's tests of this slab with Cl, CO and an adatom, a finer k-mesh than the energies' moved an energy of adsorption by up to 0.02 eV (0.7%), a wider cell (where the site was the same) by 0.006 eV (0.3%), and more held layers by 0.03 eV (1.1%), where the percentages are of those energies' mean size. Vibrations are taken on a rigid slab, so by the reduced mass the stretch of a bond to one of its N, other than H's, can be a quarter or more too low. The film is taken to be this form of the crystal, though it may grow in another, or be amorphous.", "method": "Plane-wave PAW DFT in our DFT code. rev-vdW-DF2 made the structures and vibrations, from starts that learned potentials proposed, and r²SCAN+rVV10, optB88-vdW and RPBE are single points on those structures. optB88-vdW is close kin to rev-vdW-DF2, so their agreement shows little, and RPBE has no dispersion, so it binds large fragments too weakly. A star marks what is adsorbed. Each fragment is alone in its cell on a clean face, where a film that grows is crowded and rough. Energies are electronic, with no zero-point energy unless they say so. The slab is Ta48N48, with its lowest 56 atoms held, in a cell of 1.12 nm² by 25 Å, with a dipole correction. Its k-mesh is 2×2 shifted for structures and 3×3 shifted for energies, which are extrapolated from a Gaussian smearing of 0.2 eV. Each energy had a search for lower electronic states. rev-vdW-DF2's also tested for a magnet, and the other methods have spin only where it found one. Wavenumbers are with the slab held still, so by the reduced mass the stretch of a bond to one of its atoms is too low, by up to about half where that atom is much the lighter. Reactants and products are each at their lowest found, and apart, from runs that aren't among those timed here. Atoms count as bonded within 1.22 times the sum of their covalent radii plus 0.1 Å, and hollows of different stacking aren't told apart.", "search": "The learned potential PET-MAD began 18 scans and 40 guesses with the bonds half made, and refined the lowest, which it also tried at 24 other places. Another learned potential climbed from 32 copies of the lowest tops. DFT tried 1 of the lowest paths, and a lower one may exist. Moves between sites and conformers are taken to be faster than the step. One calculator jumped between all these structures, which is the likely cause of any warning on its trajectory's energy.", "known_errors": ["Against 15 barriers of small molecules on Ru, Rh, Ir and NiAl, derived from measurements (three are those of functionals that match molecular beams, one of them RPBE), the mean absolute error was 0.41 eV (46% of the mean size) in rev-vdW-DF2, 0.50 (55%) in r²SCAN+rVV10, 0.35 (39%) in optB88-vdW and 0.16 (18%) in RPBE. On average rev-vdW-DF2 put the 7 from the gas 0.56 eV (77%) too low, the 5 splittings on the surface 0.29 eV (31%) too low and the 3 recombinations 0.28 eV (22%) too high. In rev-vdW-DF2, 29 differences between them of over 0.2 eV (0.87 on average) were 58% off, and 86% had the right sign. So rev-vdW-DF2 missed our pass mark (0.2 eV and 25%, with differences under 50% off and 85% right in sign). RPBE met it. Trends between faces are barely tested. No measured case had a halogen, a precursor or a large ligand, or was on Mo or a silicide.", "In all 26 whole reactions that were checked against tabulated enthalpies (of metal halides, carbonyls and RuO₄), all four methods put the way from the gaseous precursor to the film too far uphill, by a mean 1.6 to 1.9 eV a molecule (47% to 57% of the mean size). Their spread doesn't show this error, and how it's shared among the steps is unknown.", "A random 162 steps were searched again on PET-MAD alone, about three times as hard and from another seed. In rev-vdW-DF2 its top was over 0.1 eV lower (about 14% of a typical barrier) in 24, and that much higher in 11. Only 10 of the lower ones were converged saddles that lead to the products, and those were at most 0.5 eV lower.", "As a test of the program alone, VASP made r²SCAN+rVV10 single points on the same structures for 1099 steps of smaller fragments without spin. Its barriers differed from our DFT code's by a mean 0.004 eV (0.6% of their mean size), and by at most 0.03."], "outcome": "The top is a saddle that was converged on DFT's forces, with a negative curvature along its mode. DFT relaxations from its two sides gave the structures before and after it. Those could stop at 0.05 eV/Å, so either may be a shelf and no true minimum.", "top_above_the_reactants_eV": {"rev-vdW-DF2": 1.32, "r²SCAN+rVV10": 1.4, "optB88-vdW": 1.3, "RPBE": 1.43, "range": "0.13 eV, 10% of their mean size (0.10 eV without RPBE)"}, "reaction_energy_eV": {"rev-vdW-DF2": 0.64, "r²SCAN+rVV10": 0.71, "optB88-vdW": 0.62, "RPBE": 0.75, "range": "0.13 eV, 19% of their mean size (0.09 eV without RPBE)", "signs": "agree"}, "rates": {"about": "By transition-state theory, at kT/h over the highest in free energy of the top and the two sides, with no tunnelling, diffusion or count of equivalent paths. Where two fragments meet, a constant is per site, and is to be multiplied by both coverages. The adsorbate's atoms vibrate harmonically on a rigid slab, with imaginary modes and those under 50 cm⁻¹ raised to that, which understates the entropy of what is loosely bound.", "°C": [200, 300, 400], "forward": {"rev-vdW-DF2_zero_point_change_to_the_top_eV": -0.02, "rev-vdW-DF2_prefactor_over_the_top_at_300_°C_per_s": "1.5e+12", "log10_rate_constant_per_s": {"rev-vdW-DF2": [-1.8, 0.7, 2.4], "r²SCAN+rVV10": [-2.5, 0.0, 1.9], "optB88-vdW": [-1.5, 0.9, 2.6], "RPBE": [-2.9, -0.3, 1.6], "range": [1.4, 1.2, 1.0], "range_without_RPBE": [1.0, 0.9, 0.7]}}, "backward": {"rev-vdW-DF2_zero_point_change_to_the_top_eV": -0.02, "rev-vdW-DF2_prefactor_over_the_top_at_300_°C_per_s": "2.6e+12", "log10_rate_constant_per_s": {"rev-vdW-DF2": [5.3, 6.6, 7.5], "r²SCAN+rVV10": [5.2, 6.5, 7.4], "optB88-vdW": [5.3, 6.5, 7.4], "RPBE": [5.3, 6.5, 7.4], "range": [0.1, 0.1, 0.1], "range_without_RPBE": [0.1, 0.1, 0.1]}}}, "in_rev-vdW-DF2": {"apart": {"TaF*": "Ta to 2 N and 4 Ta", "Ta*": "Ta to 2 N and 4 Ta", "F*": "F to 1 Ta"}, "along_the_path": {"before": {"eV_against_the_top_on_the_structures_mesh": -1.33, "parting_Ta1–F2_Å": 1.9, "bonded": "Ta to 2 N and 4 Ta"}, "top": {"eV_against_the_top_on_the_structures_mesh": 0.0, "parting_Ta1–F2_Å": 2.55, "bonded": "Ta to 2 N and 5 Ta; F to 1 Ta"}, "after": {"eV_against_the_top_on_the_structures_mesh": -0.73, "parting_Ta1–F2_Å": 4.26, "bonded": "Ta to 2 N and 4 Ta; F to 1 Ta"}}, "at_the_top": {"bonds_to_the_slab_Å": {"Ta1–N(s)": [2.02, 2.03], "Ta1–Ta(s)": [2.58, 2.99, 3.21, 3.44, 3.52], "F2–Ta(s)": [2.08]}, "own_bonds_Å": {"Ta1–F2": 2.55}, "bader_charge_e": 0.32, "bader_charges_e": {"Ta1": 1.09, "F2": -0.77}, "work_function_eV": {"clean": 4.28, "with_it": 4.11}, "d_band_centre_of_the_bonded_atoms_when_clean_eV": 0.92, "largest_move_of_a_slab_atom_Å": 0.26, "wavenumbers_cm-1": "150i 93 122 159 204 374", "structure_Å": "Ta1 0.00 0.00 0.88; F2 -2.07 1.39 1.43; Ta(s) -1.21 -0.31 -1.38; Ta(s) 0.74 2.29 -0.90; Ta(s) 0.74 -2.88 -0.84; N(s) 0.82 0.25 -0.96; Ta(s) -2.33 2.29 -0.43; Ta(s) 2.89 -0.32 -0.47; N(s) -0.73 -1.76 0.20"}}, "run_times": ["a search for a fragment's poses with the learned potential PET-MAD (98 atoms): 124 s on 16 vCPUs (AMD EPYC).", "a search for a step's saddles with the learned potential PET-MAD (98 atoms): 1,391 s on 16 vCPUs (AMD EPYC).", "rev-vdW-DF2 search for a saddle and its ends in our DFT code, with the learned potential PET-MAD choosing the steps, 3 runs (98 atoms): 723 to 3,545 s each on 16 vCPUs (Intel Xeon).", "rev-vdW-DF2 relaxation of a slab in our DFT code (96 atoms): 72 s on 16 vCPUs (AMD EPYC).", "rev-vdW-DF2 single point on a slab in our DFT code, with a search for lower electronic states, 3 runs (96 to 98 atoms): 51 to 1,028 s each on 16 vCPUs (AMD EPYC, Intel Xeon).", "r²SCAN+rVV10 single point on a slab in our DFT code, with a search for lower electronic states, 2 runs (96 to 98 atoms): 276 to 514 s each on 16 vCPUs (AMD EPYC, Intel Xeon).", "optB88-vdW single point on a slab in our DFT code, with a search for lower electronic states, 2 runs (96 to 98 atoms): 78 to 91 s each on 16 vCPUs (AMD EPYC).", "RPBE single point on a slab in our DFT code, with a search for lower electronic states, 2 runs (96 to 98 atoms): 153 s each on 16 vCPUs (Intel Xeon).", "searches for saddles and their ends with a learned potential, and not DFT (98 atoms): 22 s on one shared H100.", "rev-vdW-DF2 force constants of an adsorbate by finite differences in our DFT code (98 atoms): 863 s on 16 vCPUs (Intel Xeon)."]}